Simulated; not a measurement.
{"formula": "RbV5S8", "space_group": "Cm", "property": "Bader charges", "method": {"name": "r²SCAN, with Bader's analysis of the density", "program": "our DFT code", "known_error": "In our tests on over 100 crystals, our DFT code's and VASP's mean charges of an element differed by 0.01 e in the median, and by about 0.3 e at most, in perchlorates, where our DFT code's match a calculation with all the electrons."}, "notes": ["Sites are numbered by element in the order of the structure's list, and are given only where an element's atoms differ by 0.05 e or more.", "A Bader charge is not an oxidation state: in a salt it's usually smaller, and in an alloy it also counts how the atoms share the space.", "Our own script averages the atoms' charges, and gives any maximum of the density on a bond between two like atoms of a non-metal or metalloid to those atoms.", "The remaining notes are on the crystal's structure and ground state.", "r²SCAN can choose the wrong magnetic order, or give one to a crystal that really has none."], "caution": "The crystal's structure or ground state is in some doubt; see the notes after the results.", "values": {"mean_charges_e": {"Rb": 0.83, "V": 1.51, "S": -1.05}, "charges_of_unlike_sites_e": {"S1": -1.04, "S2": -1.12, "S3": -0.99, "S4": -1.04, "S5": -1.02, "S6": -0.99, "S7": -1.13, "S8": -1.06}, "mean_basin_volumes_Å3": {"Rb": 24.3, "V": 9.6, "S": 23.5}}, "structure": {"cell": {"a": 17.731, "b": 3.512, "c": 8.651, "beta": 105.04}, "sites": [["Rb", "2a", 0, 0, 0], ["V", "2a", 0.1527, 0, 0.4888], ["V", "2a", 0.214, 0, 0.856], ["V", "2a", 0.508, 0, 0.498], ["V", "2a", 0.7913, 0, 0.1542], ["V", "2a", 0.8438, 0, 0.5225], ["S", "2a", 0.0764, 0, 0.6681], ["S", "2a", 0.2606, 0, 0.3424], ["S", "2a", 0.3387, 0, 0.0165], ["S", "2a", 0.4163, 0, 0.6743], ["S", "2a", 0.5883, 0, 0.3219], ["S", "2a", 0.666, 0, 0.9922], ["S", "2a", 0.7388, 0, 0.6644], ["S", "2a", 0.9263, 0, 0.3445]], "relaxed_in": "r²SCAN", "starting_structure": "a calculated one from the Materials Project"}, "ground_state": {"method": "r²SCAN", "program": "our DFT code", "energy_above_hull_meV_per_atom": 0, "magnetic_order": "ferrimagnetic", "kind_of_order_is_decided_in_this_method": false}, "notes_on_the_results": {"notes": ["The remaining notes are on the crystal's structure and ground state.", "The crystal's relaxation began in space group C2/m with 14 atoms in the primitive cell, and didn't keep that symmetry.", "The magnetic order is undecided, since the order that was lowest in rougher runs has no final run on this structure.", "The pattern of the opposed spins is in doubt, since the order that was lowest in rougher runs seems to lack a change of structure by which the ground state gained.", "Against the structure on which the magnetic orders were first compared, the lowest one's relaxation shifts atoms by up to 0.13 Å.", "Calculated moments can open a gap as narrow as this crystal's in one that is really a metal, as r²SCAN's do in TaSe₂, though a real gap may also be wider."]}, "run_times": {"this_property": ["Our DFT code, r²SCAN single point with Bader charges (14 atoms, 192 k-points, spin-polarised): 49 s on 16 vCPUs (AMD EPYC)."]}}